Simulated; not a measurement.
{"formula": "Rb4Au6Se3S2", "space_group": "P31m", "property": "Mössbauer parameters", "of": {"nucleus": "197Au"}, "method": {"name": "r²SCAN+rVV10", "program": "dft", "known_error": "Those of linear gold(I) were 11 to 38% too small, and those of square-planar gold(III) up to 1.9 mm/s off, most of all where the measured one is near zero."}, "notes": ["Spin–orbit coupling is left out, which can move the gradients at and beside Au. In our tests it moved some heavy elements' by next to nothing, and Bi's in Bi₂Se₃ by over half.", "The line was fitted to shifts from −1.47 to +2.45 mm/s, so one outside that range may be further off.", "The remaining notes are on the crystal's structure and ground state.", "The gap in r²SCAN+rVV10 is typically 20 to 30% too narrow, by our tests.", "With spin–orbit coupling a gap in r²SCAN+rVV10 is usually too narrow, so it needn't be nearer the real one than the gap without."], "values": {"sites": {"Au": {"isomer_shift_mm_per_s": null, "quadrupole_splitting_mm_per_s": -5.19, "Vzz_1e21_V_per_m2": -48.9, "asymmetry": 0.1, "Vzz_axis": "along its bonds to S and Se"}}}, "structure": {"cell": {"a": 10.059, "c": 5.088}, "sites": [["Rb", "1a", 0, 0, 0], ["Rb", "3c", 0.406, 0, 0.3261], ["Au", "6d", 0.1744, 0.7183, 0.8034], ["Se", "3c", 0.7539, 0, 0.5207], ["S", "2b", "1/3", "2/3", 0.0632]], "relaxed_in": "r²SCAN+rVV10", "starting_structure": "a calculated one, made by putting other elements into a structure from the Materials Project or the Crystallography Open Database and relaxing it with the learned potential PET-OMat"}, "ground_state": {"method": "r²SCAN+rVV10", "program": "dft", "energy_above_hull_meV_per_atom": 7, "magnetic_order": "none"}, "notes_on_the_results": {"notes": ["The parameters are for atoms at rest. Velocities are for the γ ray of 77.3 keV. The splitting has the sign of eQVzz, for the ground level's tabulated quadrupole moment Q of +547 mb (Stone, IAEA, INDC(NDS)-0833, 2021).", "At Au the isomer shift comes out as +2.66 mm/s.", "By Löwdin's projections in the DFT code, Au's d orbitals hold 9.72 electrons, and dxy + dx²−y² − (dxz + dyz)/2 − dz² is +0.23, with z along the axis of Vzz. These counts move charge from anions to cations, so they compare only between sites with like neighbours, and to about 0.03 electron. A positive imbalance makes Vzz more positive, but uneven p orbitals, which aren't counted, often outweigh it.", "The isomer shift is against a source in Pt, from the density at the nucleus by a straight line that is fitted to the measured shifts of 12 sites. It misses those by nearly a fifth of their range, so the shift isn't given as a value."]}, "run_times": {"this_property": ["r²SCAN+rVV10 single point with electric field gradients (15 atoms, 128 k-points): 1.9 min on 4 vCPUs (Intel Xeon).", "r²SCAN+rVV10 single point (15 atoms, 128 k-points): 20 s on 16 vCPUs (Intel Xeon).", "Together these used 13 vCPU-minutes."]}}